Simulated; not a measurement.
{"subject": "A step of wet etching: the B–O bond of B(OH)₂–OSi(OH)₃, attacked in water by OH⁻, with 3 further water molecules", "context": "The cluster is a free molecule that stands for one site of borosilicate glass, with no lattice to hold it. The etchant is met in TMAH, KOH and ammonia baths. Clusters and etchants are crossed systematically, so this needn't be a workable etch, and one step's rate isn't a film's etch rate.", "cluster_smiles": "O[Si](O)(O)[O:2][B:1](O)O", "etchant_smiles": "[OH-:3]", "numbered_atoms": "1 is the centre, 2 leaves it, and 3 or an atom like it attacks. Protons on N, O, S and halogens are free to move, so the names are of the starting forms.", "total_charge": -1, "method": {"search": "A learned potential (OrbMol-v2), with a correction for the solvent that we fitted to DFT, searched at random for the complexes, intermediates and saddles, with protons passing directly or by way of the other molecules. It kept only paths on which the named etchant breaks the named bond, though a water may bind the centre too, and which leave the cluster's other bonds whole. So an attack by another of the molecules, on another bond or on a capping group may be faster. Most of that search ran on a quicker network that we taught to copy the potential, which then refined the lowest. All structures are closed shells, so no path by way of radicals, or of the solid's own electrons and holes, was searched.", "structures_and_vibrations": "B3LYP-D4 in PySCF, in a C-PCM continuum of water with SMD's radii (but at least 2 Å for metals), then converged the lowest candidates, followed each saddle downhill to both its ends by relaxations in short steps, and gave the vibrations, by differences of its forces. Its basis is def2-SVP on H to F, and def2-TZVP on heavier atoms without the main groups' f functions, with diffuse functions on N, chalcogens and halogens. Every structure, vibration and energy here is from DFT or beyond. ", "energies": "Final energies are single points by PySCF, in the def2-TZVPD basis with density fitting, in SMD's continuum of water at 25 °C, with SMD18's radii for Br and I and at least 2 Å for each metal. Elements past Kr have def2's scalar-relativistic core potentials, and there is no other relativity, no spin–orbit coupling and no counterpoise correction. The second continuum is C-PCM, with 1.2 times the van der Waals radii (1.32 Å for H, and at least 2.4 Å for metals) and no surface tensions. The values in a vacuum are on the same structures. There most ions with two or more negative charges don't bind their last electrons, which only the basis holds in. CCSD(T) is a composite estimate of its basis limit in a vacuum, with ωB97M-V's solvation energy added: Hartree–Fock in quadruple zeta, MP2's correlation extrapolated from triple and quadruple zeta (both by PySCF), and Psi4's DLPNO-CCSD(T) less its local MP2 in triple zeta, with its normal cut-offs, but for a tight one on pairs and looser ones on triples. The bases are jun-cc-pV(n+d)Z for H, B to F and Al to Cl, cc-pwCVnZ for the d block, and aug-cc-pwCVnZ less its highest diffuse shell for the heavier p block, with core potentials from Cu on. The d block's outer cores and the heavier p block's d shells are correlated, and other cores are frozen. On 14 small reactions of ours, the local approximation was 0.014 eV (0.6% of their mean size) from canonical CCSD(T) on average, and at most 0.04 eV (3%), and bound every complex a little too weakly.", "charges_and_bond_orders": "Charges, Wiberg's bond orders (both in intrinsic atomic orbitals) and frontier levels are ωB97M-V's in SMD. Atoms are numbered by their lines in that point's own structure, and angles are in degrees.", "free_energies": "A free energy adds to each method's energy the zero-point and thermal terms of a rigid rotor and harmonic oscillator, with Grimme's free-rotor entropy for soft modes, at 1 mol/L. Each state is the lowest arrangement that was found for it, with no symmetry number or entropy of conformers, so values are for one bond. Changes of conformer and of hydrogen bonds, the moves of protons away from an intermediate's centre or within the reactants' and products' complexes, and a metal's uptake of water are all taken to be fast.", "barriers_and_rates": "The barrier is the largest rise in free energy along the path, from the separate reactants, their complex, or any intermediate that is reached before that rise's top. B3LYP-D4, with estimated thermal terms, judges which minima off the path are so reached. But where such a minimum seemed deep enough to raise the barrier, and its way in lay within about 30 kJ/mol of that top, ωB97M-V at 25 °C settles it for all methods. Every method's barrier is along the path that is lowest by ωB97M-V, which needn't be its own lowest. Rates are Eyring's, with no tunnelling or recrossing. The continuum is that of pure water at 25 °C at every temperature, which is a rough stand-in for a hot or concentrated bath, and its own entropy is counted in the energy. Bringing molecules together costs a gas's entropy here, so a barrier from the separate reactants probably grows too fast with temperature, by roughly 15 kJ/mol in 100 K, and these rates give no reliable activation energy."}, "known_errors": "These calculations missed their check against measurements, in every method. On 31 measured rates of molecules in water, ωB97M-V's barriers are 13 kJ/mol (17%) off on average, which is over a hundredfold in rate. It orders 49 of 53 clearly different pairs of molecules' rates rightly, but its differences are about as far off as the measured ones are large. Against 19 etch rates of Si, Ge and their compounds, each taken as one site's barrier, it's 27 kJ/mol (30%) off, and orders only 16 of 21 clear pairs rightly, so it doesn't predict selectivities. Its 22 activation energies are 30 kJ/mol (51%) too low on average. No molecule tested an oxidation, fluoride's attack on Si, or any bond of Si or Ge but Si–O, and nothing tested HfO₂, ZrO₂, a low-k film or any III–V compound but AlN. For four reactions of fluoroborates, ωB97M-V's barriers are 16 kJ/mol (17%) off on average. Water's own path also runs in such a bath, so a barrier above water's doesn't mean that this etchant slows the step. In our own tests, three new searches in place of the one, with an earlier and less thorough way of following them up, moved 102 barriers by 4 kJ/mol (6%) on average, 13 of them by over 10, and by at most 26. Converging and vibrating the structures again in a triple-zeta basis on every atom moved 21 smaller cases' barriers by 1.2 kJ/mol (1.4%) on average, and by at most 4. The forces leave out the grid's response. Adding it, on a finer grid, moved 34 structures' free energies by 0.3 kJ/mol on average (0.4% of a typical barrier), and by at most 3.", "separate_reactants": {"about": "The zero of every level is the cluster alone at 1 mol/L, and the etchant together with its waters at 1 mol/L, each in the continuum.", "cluster": {"centre": "B2", "centre's_charge": 0.99, "centre's_neighbours": [{"atoms": "B2–O4", "group": "O(Si), which leaves", "length_ang": 1.375, "bond_order": 0.94, "charge": -0.89, "hydrogen_bonds_accepted": 0}, {"atoms": "B2–O1", "group": "OH", "length_ang": 1.367, "bond_order": 1.01, "charge": -0.75, "hydrogen_bonds_accepted": 0, "angle_from_the_leaving_atom": 121}, {"atoms": "B2–O3", "group": "OH", "length_ang": 1.369, "bond_order": 1.0, "charge": -0.75, "hydrogen_bonds_accepted": 0, "angle_from_the_leaving_atom": 119}], "highest_filled_eV": -11.565, "lowest_empty_eV": 0.49}, "etchant_with_its_waters": {"molecules": "OH⁻ + 3 H₂O", "highest_filled_eV": -9.85}}, "mechanism": "associative: the centre takes a new group, and the bond breaks afterwards", "lowest_path_found": [{"point": "the reactants' complex", "molecules": "BSiH₄O₆⁻ + 4 H₂O", "free_energy_at_25_C_kJ_per_mol": {"ωB97M-V": -24.1, "PBE0-D3(BJ)": -28.9, "r²SCAN-D4": -31.0, "LC-ωPBE-D3(BJ)": -20.1, "CCSD(T)": -24.6, "ωB97M-V in C-PCM": -31.7}, "energy_without_thermal_terms_by_ωB97M-V_kJ_per_mol": -103.3, "centre": "B6", "centre's_charge": 0.96, "centre's_neighbours": [{"atoms": "B6–O5", "group": "O(Si), which leaves", "length_ang": 1.375, "bond_order": 0.98, "charge": -0.9, "hydrogen_bonds_accepted": 0}, {"atoms": "B6–O7", "group": "OH", "length_ang": 1.37, "bond_order": 1.01, "charge": -0.78, "hydrogen_bonds_accepted": 0, "angle_from_the_leaving_atom": 122}, {"atoms": "B6–O8", "group": "OH", "length_ang": 1.376, "bond_order": 0.99, "charge": -0.75, "hydrogen_bonds_accepted": 0, "angle_from_the_leaving_atom": 121}]}, {"point": "saddle 1", "what": "Between the two ends of its descents, B6–O10 forms and H20 moves from O10 to O1.", "unstable_mode_per_cm": "251i", "that_mode_mostly_changes": ["B6–O10"], "free_energy_at_25_C_kJ_per_mol": {"ωB97M-V": 16.7, "PBE0-D3(BJ)": 17.7, "r²SCAN-D4": 10.5, "LC-ωPBE-D3(BJ)": 23.6, "CCSD(T)": 20.7, "ωB97M-V in C-PCM": 14.5}, "energy_without_thermal_terms_by_ωB97M-V_kJ_per_mol": -69.4, "centre": "B6", "centre's_charge": 0.91, "centre's_neighbours": [{"atoms": "B6–O5", "group": "O(Si), which leaves", "length_ang": 1.406, "bond_order": 0.9, "charge": -0.9, "hydrogen_bonds_accepted": 0}, {"atoms": "B6–O7", "group": "OH", "length_ang": 1.416, "bond_order": 0.87, "charge": -0.75, "hydrogen_bonds_accepted": 1, "angle_from_the_leaving_atom": 115}, {"atoms": "B6–O8", "group": "OH", "length_ang": 1.408, "bond_order": 0.92, "charge": -0.78, "hydrogen_bonds_accepted": 0, "angle_from_the_leaving_atom": 118}, {"atoms": "B6–O10", "group": "OH₂", "length_ang": 1.895, "bond_order": 0.33, "charge": -0.68, "hydrogen_bonds_accepted": 1, "angle_from_the_leaving_atom": 101}], "other_changing_bonds": [{"atoms": "O1–H20", "length_ang": 1.482, "bond_order": 0.21}, {"atoms": "O10–H20", "length_ang": 1.049, "bond_order": 0.62}]}, {"point": "intermediate 1", "what": "an adduct", "molecules": "BSiH₆O₇⁻ + 3 H₂O", "free_energy_at_25_C_kJ_per_mol": {"ωB97M-V": -32.2, "PBE0-D3(BJ)": -29.1, "r²SCAN-D4": -31.6, "LC-ωPBE-D3(BJ)": -29.0, "CCSD(T)": -31.5, "ωB97M-V in C-PCM": -35.6}, "energy_without_thermal_terms_by_ωB97M-V_kJ_per_mol": -115.4, "centre": "B6", "centre's_charge": 0.88, "centre's_neighbours": [{"atoms": "B6–O5", "group": "O(Si), which leaves", "length_ang": 1.471, "bond_order": 0.77, "charge": -0.93, "hydrogen_bonds_accepted": 0}, {"atoms": "B6–O7", "group": "OH", "length_ang": 1.476, "bond_order": 0.77, "charge": -0.77, "hydrogen_bonds_accepted": 1, "angle_from_the_leaving_atom": 108}, {"atoms": "B6–O8", "group": "OH", "length_ang": 1.508, "bond_order": 0.7, "charge": -0.77, "hydrogen_bonds_accepted": 2, "angle_from_the_leaving_atom": 106}, {"atoms": "B6–O10", "group": "OH", "length_ang": 1.463, "bond_order": 0.81, "charge": -0.83, "hydrogen_bonds_accepted": 0, "angle_from_the_leaving_atom": 112}]}, {"point": "saddle 2", "what": "Between the two ends of its descents, B6–O5 breaks.", "unstable_mode_per_cm": "202i", "that_mode_mostly_changes": ["O5–B6"], "free_energy_at_25_C_kJ_per_mol": {"ωB97M-V": 12.2, "PBE0-D3(BJ)": 17.5, "r²SCAN-D4": 9.3, "LC-ωPBE-D3(BJ)": 20.9, "CCSD(T)": 17.6, "ωB97M-V in C-PCM": 9.5}, "energy_without_thermal_terms_by_ωB97M-V_kJ_per_mol": -71.1, "centre": "B6", "centre's_charge": 0.91, "centre's_neighbours": [{"atoms": "B6–O5", "group": "O(Si), which leaves", "length_ang": 2.107, "bond_order": 0.24, "charge": -1.01, "hydrogen_bonds_accepted": 2}, {"atoms": "B6–O7", "group": "OH", "length_ang": 1.4, "bond_order": 0.92, "charge": -0.73, "hydrogen_bonds_accepted": 1, "angle_from_the_leaving_atom": 103}, {"atoms": "B6–O8", "group": "OH", "length_ang": 1.407, "bond_order": 0.9, "charge": -0.75, "hydrogen_bonds_accepted": 1, "angle_from_the_leaving_atom": 98}, {"atoms": "B6–O12", "group": "OH", "length_ang": 1.39, "bond_order": 0.95, "charge": -0.77, "hydrogen_bonds_accepted": 0, "angle_from_the_leaving_atom": 96}]}, {"point": "the products' complex", "molecules": "SiH₃O₄⁻ + BH₃O₃ + 3 H₂O", "free_energy_at_25_C_kJ_per_mol": {"ωB97M-V": -28.5, "PBE0-D3(BJ)": -33.3, "r²SCAN-D4": -35.4, "LC-ωPBE-D3(BJ)": -25.1, "CCSD(T)": -29.4, "ωB97M-V in C-PCM": -32.4}, "energy_without_thermal_terms_by_ωB97M-V_kJ_per_mol": -98.1, "centre": "B6", "centre's_charge": 0.96, "centre's_neighbours": [{"atoms": "B6–O5", "group": "O(Si), which leaves", "length_ang": 3.519, "bond_order": 0, "charge": -1.04, "hydrogen_bonds_accepted": 3}, {"atoms": "B6–O7", "group": "OH", "length_ang": 1.369, "bond_order": 1.01, "charge": -0.79, "hydrogen_bonds_accepted": 0}, {"atoms": "B6–O8", "group": "OH", "length_ang": 1.364, "bond_order": 1.03, "charge": -0.8, "hydrogen_bonds_accepted": 0}, {"atoms": "B6–O12", "group": "OH", "length_ang": 1.386, "bond_order": 0.96, "charge": -0.77, "hydrogen_bonds_accepted": 0}], "imaginary_modes_counted_as_real_per_cm": ["3i"]}], "barrier": {"at_25_C_kJ_per_mol": {"ωB97M-V": 44.3, "PBE0-D3(BJ)": 46.6, "r²SCAN-D4": 41.6, "LC-ωPBE-D3(BJ)": 49.8, "CCSD(T)": 49.2, "ωB97M-V in C-PCM": 46.2}, "range_over_the_methods_kJ_per_mol": 8.2, "that_range_as_percent_of_ωB97M-V's_barrier": 18, "by_ωB97M-V_it_runs": "from intermediate 1 to saddle 2", "its_parts_by_ωB97M-V_kJ_per_mol": {"energy_in_a_vacuum": 14.3, "the_continuum": 29.9, "zero_point_energy": -0.8, "thermal_enthalpy": -0.9, "minus_T_times_entropy": 1.8}, "the_same_rise_by_the_structures'_B3LYP-D4_kJ_per_mol": 44.0}, "rates": [{"celsius": 25, "barrier_by_ωB97M-V_kJ_per_mol": 44.3, "log10_of_the_rate_per_second_with_1_mol_per_L_of_etchant": {"ωB97M-V": 5.0, "PBE0-D3(BJ)": 4.6, "r²SCAN-D4": 5.5, "LC-ωPBE-D3(BJ)": 4.1, "CCSD(T)": 4.2, "ωB97M-V in C-PCM": 4.7}}, {"celsius": 80, "barrier_by_ωB97M-V_kJ_per_mol": 44.7, "log10_of_the_rate_per_second_with_1_mol_per_L_of_etchant": {"ωB97M-V": 6.3, "PBE0-D3(BJ)": 5.8, "r²SCAN-D4": 6.5, "LC-ωPBE-D3(BJ)": 5.5, "CCSD(T)": 5.6, "ωB97M-V in C-PCM": 5.8}}], "net_reaction": {"about": "That bond's reaction with the neutral reagent, between separate molecules in the continuum with no explicit water, each at 1 mol/L but for water, which is pure. Against eight measured equilibria, ωB97M-V's net reactions are 28 kJ/mol (109%) too favourable for the four in which HF replaces a borate's OH, and 6 (47%) off on average for the rest.", "smiles": "O + OB(O)O[Si](O)(O)O >> OB(O)O + O[Si](O)(O)O", "free_energy_at_25_C_kJ_per_mol": {"ωB97M-V": -10.5, "PBE0-D3(BJ)": -11.5, "r²SCAN-D4": -11.2, "LC-ωPBE-D3(BJ)": -10.7, "CCSD(T)": -9.6, "ωB97M-V in C-PCM": -9.5}, "energy_without_thermal_terms_by_ωB97M-V_kJ_per_mol": 4.2}, "other_saddles_or_held_points": {"about": "These are the structures' own B3LYP-D4 energies, with no thermal terms, above the reactants' complex. None is on the paths above.", "list": [{"between": ["intermediate 1", "an adduct"], "is_a_saddle": true, "energy_kJ_per_mol": 40.6, "changing_bonds_ang": ["O–H 1.31", "O–H 1.14"]}, {"between": ["the products' complex", "an adduct"], "is_a_saddle": true, "energy_kJ_per_mol": 58.6, "changing_bonds_ang": ["O–B 1.87"]}, {"between": ["intermediate 1", "an adduct"], "is_a_saddle": true, "energy_kJ_per_mol": 70.8, "changing_bonds_ang": ["O–H 1.21", "O–H 1.21"]}]}, "starts_in_the_search": 9704, "series": ["B–OSi(OH)₃, with OH or F on the centre, in which what changes is the number of F groups on the centre", "B(OH)₂ bound to a bridge, in which what changes is the group that leaves", "B(OH)₂–OSi(OH)₃ with each etchant"], "structures_ang": {"the separate cluster": ["O 2.422 1.452 0.560", "B 1.533 0.458 0.258", "O 1.956 -0.838 0.142", "O 0.203 0.745 0.060", "Si -1.135 -0.137 -0.262", "O -1.400 -1.011 1.094", "O -0.992 -1.056 -1.603", "O -2.360 0.864 -0.652", "H 2.009 2.328 0.617", "H 2.907 -0.954 0.293", "H -2.158 -1.614 1.121", "H -0.351 -1.783 -1.606", "H -2.633 1.546 -0.021"], "the reactants' complex": ["O 0.527 -1.750 1.630", "Si 0.368 -0.244 0.997", "O 0.144 0.693 2.326", "O -0.724 -0.086 -0.157", "O 1.860 0.179 0.343", "B 2.136 0.583 -0.942", "O 1.161 0.694 -1.899", "O 3.423 0.894 -1.316", "O -2.152 2.112 -0.328", "O -1.544 -2.191 -1.491", "O 0.261 -3.761 -0.194", "O -0.764 3.205 1.740", "H 0.494 -2.507 0.992", "H -0.157 1.624 2.172", "H -1.942 2.508 -1.187", "H 0.297 0.436 -1.477", "H 4.054 0.788 -0.589", "H -1.619 1.257 -0.293", "H -2.452 -2.390 -1.218", "H -1.281 -1.368 -0.970", "H -0.409 -3.281 -0.748", "H 1.035 -3.868 -0.767", "H -1.333 2.924 0.975", "H -1.382 3.548 2.404"], "saddle 1": ["O -1.235 1.213 0.516", "Si 0.115 2.032 0.276", "O 0.382 2.500 -1.283", "O 0.219 3.487 1.058", "O 1.377 1.098 0.804", "B 1.564 -0.296 0.810", "O 1.675 -0.899 -0.467", "O 2.393 -0.846 1.806", "O 0.317 0.118 -2.679", "O -0.155 -0.899 1.334", "O -2.193 -0.243 -1.544", "O -1.416 -2.708 -0.357", "H -0.211 -0.992 2.298", "H 0.388 1.743 -1.918", "H 0.044 3.482 2.010", "H 1.875 -1.844 -0.420", "H 2.384 -0.314 2.614", "H 0.843 -0.331 -1.979", "H -0.617 -0.063 -2.415", "H -0.741 -0.068 1.072", "H -1.896 0.341 -0.790", "H -2.055 -1.151 -1.199", "H -0.947 -2.177 0.327", "H -2.108 -3.184 0.126"], "intermediate 1": ["O -1.195 -1.838 -2.017", "Si -0.694 -0.419 -1.363", "O -0.500 0.549 -2.665", "O -1.852 0.182 -0.346", "O 0.679 -0.571 -0.515", "B 0.930 -0.682 0.930", "O 0.614 -2.059 1.356", "O 0.021 0.322 1.594", "O 0.590 2.832 0.765", "O 2.330 -0.411 1.255", "O -1.132 -3.619 0.046", "O 0.294 3.030 -1.936", "H 1.506 3.007 1.029", "H -0.224 1.481 -2.458", "H -1.460 0.341 0.544", "H 0.832 -2.213 2.285", "H 0.042 0.242 2.558", "H 0.397 1.915 1.098", "H 0.400 2.977 -0.949", "H 2.543 0.517 1.080", "H -0.511 -3.077 0.607", "H -1.968 -3.634 0.535", "H -0.393 3.698 -2.079", "H -1.250 -2.572 -1.354"], "saddle 2": ["O -2.248 2.151 0.492", "Si -0.749 1.605 0.041", "O -0.526 2.086 -1.532", "O 0.238 2.465 1.043", "O -0.521 0.028 0.158", "B 0.910 -0.866 -1.105", "O 2.105 -0.243 -0.728", "O 0.374 -0.445 -2.336", "O 2.255 0.759 1.897", "O -2.148 -1.969 -0.404", "O 0.110 -0.914 2.544", "O 0.746 -2.160 -0.625", "H -2.984 1.929 -0.098", "H -0.194 1.342 -2.078", "H 1.012 1.957 1.387", "H 2.315 0.519 -1.289", "H -0.402 -0.960 -2.603", "H 2.344 0.385 0.993", "H -1.643 -1.130 -0.192", "H -2.593 -1.789 -1.245", "H 0.346 -1.845 2.426", "H -0.174 -0.600 1.632", "H 1.610 0.144 2.315", "H -0.182 -2.450 -0.692"], "the products' complex": ["O 1.231 -2.664 0.770", "Si 0.193 -1.857 -0.216", "O 0.829 -2.009 -1.742", "O -1.201 -2.757 -0.263", "O -0.061 -0.339 0.205", "B -1.643 2.137 -1.730", "O -2.633 2.128 -0.785", "O -0.509 1.379 -1.712", "O 1.829 1.072 1.370", "O -2.274 0.467 1.314", "O 3.314 -1.176 1.739", "O -1.848 3.012 -2.786", "H 2.004 -2.161 1.131", "H 0.410 -1.482 -2.438", "H -1.802 -2.671 0.491", "H -2.489 1.523 -0.011", "H -0.388 0.731 -0.950", "H 1.098 0.559 0.904", "H -2.049 0.953 2.121", "H -1.398 0.106 0.966", "H 3.453 -1.313 2.688", "H 2.868 -0.292 1.666", "H 2.188 1.671 0.698", "H -1.125 2.983 -3.430"]}, "run_times": ["search by a learned potential (OrbMol-v2) plus a model of solvation (24 atoms): 740 s on 32 vCPUs (AMD EPYC).", "convergence of saddles, with the descents to their ends, by B3LYP-D4 in C-PCM water, in PySCF, 4 runs (24 atoms): 398 to 756 s each on 8 vCPUs (AMD EPYC).", "relaxation of the lowest candidates by B3LYP-D4 in C-PCM water, in PySCF, 3 runs (24 atoms): 251 to 448 s each on 8 vCPUs (AMD EPYC).", "vibrations by B3LYP-D4 in C-PCM water, in PySCF, 6 runs (13 to 24 atoms): 165 to 816 s each on 16 vCPUs (AMD EPYC, Intel Xeon).", "search by a learned potential (OrbMol-v2) plus a model of solvation, 2 runs (11 to 13 atoms): 172 to 298 s each on 16 vCPUs (AMD EPYC).", "relaxation of the lowest candidates by B3LYP-D4 in C-PCM water, in PySCF, 5 runs (3 to 13 atoms): 17 to 233 s each on 4 vCPUs (AMD EPYC).", "vibrations by B3LYP-D4 in C-PCM water, in PySCF, 4 runs (3 to 11 atoms): 7 to 101 s each on 4 vCPUs (AMD EPYC).", "search by a learned potential (OrbMol-v2) plus a model of solvation, 3 runs (3 to 9 atoms): 10 to 208 s each on 4 vCPUs (AMD EPYC).", "def2-TZVPD single points in PySCF, in four functionals in SMD water, and in ωB97M-V also in C-PCM and a vacuum, 10 runs (3 to 24 atoms): 18 to 818 s each on 4 vCPUs (AMD EPYC, Intel Xeon)."]}